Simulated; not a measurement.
{"fragment": "Ru(cymene)(chd)", "formula": "RuC16H22", "covered_by": "O*, 10 in the cell, or 5.9 a nm²", "abbreviations": {"cymene": "p-cymene, C10H14", "chd": "1,3-cyclohexadiene, C6H8"}, "face": "Ru(10-15)", "about": "Part of a network of reactions for the thermal atomic layer deposition of Ru on itself. The slab was cut from the crystal at rev-vdW-DF2's lattice (a = 2.711, c = 4.276 Å), and is 7.2 Å thick, with its lowest 50% of atoms held. It has narrow (0001) terraces, between steps of both close-packed sorts. In rev-vdW-DF2's tests of this slab with Cl, CO and an adatom, a finer k-mesh than the energies' moved an energy of adsorption by up to 0.01 eV (0.6%), a wider cell (where the site was the same) by 0.01 eV (0.6%), and more held layers by 0.13 eV (7.0%), where the percentages are of those energies' mean size.", "method": "Plane-wave PAW DFT in our DFT code. rev-vdW-DF2 made the structures and vibrations, from starts that learned potentials proposed, and r²SCAN+rVV10, optB88-vdW and RPBE are single points on those structures. optB88-vdW is close kin to rev-vdW-DF2, so their agreement shows little. RPBE has no dispersion, so it binds large fragments too weakly, to the slab and to each other. A star marks what is adsorbed. Energies are electronic, with no zero-point energy unless they say so. PET-MAD ran with D3 dispersion. The slab is Ru100, with its lowest 50 atoms held, in a cell of 1.69 nm² by 27.5 Å, with a dipole correction. Its k-mesh is 2×2 shifted for structures and 2×2 shifted for energies, which are extrapolated from a Gaussian smearing of 0.2 eV. Each energy had a search for lower electronic states. rev-vdW-DF2's also tested for a magnet, and the other methods have spin only where it found one. In a bond or a structure the slab's atoms are marked (s) and the layer's (l), and z is from the slab's highest atom under the layer alone. Atoms count as bonded within 1.22 times the sum of their covalent radii plus 0.1 Å, and hollows of different stacking aren't told apart. Wavenumbers are with the slab held still, so by the reduced mass the stretch of a bond to one of its atoms is too low, by up to about half where that atom is much the lighter. The layer is held still too, so the stretch of a heavy atom's bond to one of its light atoms can be several times too low. The layer's copies are spectators, and whatever the equation names is added to them. Every structure has that same count, which stay whole on the slab but are arranged anew, and its energy is taken against the layer alone, as its own search arranged it, which needn't be the lowest way. What is added can squeeze the spectators into the rest of a small cell, which can cost more than on a wide face at this coverage. Only a metal atom that is added, bare or in a complex, may bond to spectators, and not if one of its ligands is their like. Any other bond to one counts as another species, and so as another step. Whether such a layer would form, or last at a process's temperature, isn't tested here.", "the_layer_alone_in_rev-vdW-DF2": {"copies_by_their_bonds": {"O to 3 Ru": 8, "O to 2 Ru": 2}}, "known_errors": ["Against 9 binding energies of H, O and small molecules on Ru, Rh and Ir, derived from measurements, the mean absolute error was 0.33 eV (29% of the mean size) in rev-vdW-DF2, 0.49 (43%) in r²SCAN+rVV10, 0.33 (29%) in optB88-vdW and 0.29 (25%) in RPBE. In rev-vdW-DF2, all of them were too strong. RPBE's error is mostly that of NH₃ and two alkanes, which it binds too weakly or not at all. In rev-vdW-DF2, 7 differences between them of over 0.2 eV (0.61 on average) were 25% off, and 100% had the right sign. So rev-vdW-DF2 missed our pass mark (0.2 eV and 25%, with differences under 50% off and 85% right in sign). Trends between faces are barely tested. No measured case had a halogen, a precursor or a large ligand, or was on Mo or a compound.", "In all 26 whole reactions that were checked against tabulated enthalpies (of metal halides, carbonyls and RuO₄), all four methods put the way from the gaseous precursor to the film too far uphill, by a mean 1.6 to 1.9 eV a molecule (47% to 57% of the mean size). Their spread doesn't show this error, and how it's shared among the steps is unknown.", "That check is of clean faces. Among spectators only two values were checked, water's binding among O on Ru and CO's barrier to burning among O on Rh (with 0.44 of a layer, against the measured 0.5), and the mean absolute error was 0.18 eV (20% of the mean size) in rev-vdW-DF2, 0.33 (37%) in r²SCAN+rVV10, 0.18 (21%) in optB88-vdW and 0.27 (30%) in RPBE. These are too few for a pass.", "A lower arrangement may exist. A fragment that is no step's reactant has seldom had such a start.", "Of 161 random states and tops on covered faces, a search twice as long from another seed found one lower by over 0.1 eV for 29 (18%), by 1.12 eV at most, and only a higher one for 25. It found one for 1 of the 2 that had none.", "In 14 random cases with no spin in the narrower cells, VASP's r²SCAN+rVV10 gave the saddles' heights over their two ends within 0.008 eV of this program's on average (1.0% of their mean size), and 0.04 eV at worst."], "search": "The learned potential PET-MAD relaxed 56 starts, and then 80 changes to the lowest. The starts brought the free molecule down onto the layer or into a hole in it, or took its poses from the clean face, so a lower form may lie behind a barrier. One more had DFT's state on the clean face, held while the spectators settled. Some were set aside, as it broke up (12 starts). Another learned potential relaxed the lowest again. DFT relaxed 9 of the proposed structures. The given state is from one that was taken from the path of a step.", "reaction": "Ru(cymene)(chd)(g) → Ru(cymene)(chd)*", "its_energy_eV": {"covered": {"rev-vdW-DF2": -3.21, "r²SCAN+rVV10": -3.75, "optB88-vdW": -3.22, "RPBE": 0.84, "range": "4.59 eV, 167% of their mean size (0.54 eV without RPBE)", "signs": "differ, but only by RPBE's"}, "clean": {"rev-vdW-DF2": -5.67, "r²SCAN+rVV10": -6.4, "optB88-vdW": -5.51, "RPBE": -2.05}}, "rise_from_the_clean_face_eV": {"rev-vdW-DF2": 2.45, "r²SCAN+rVV10": 2.64, "optB88-vdW": 2.28, "RPBE": 2.89, "range": "0.61 eV, 24% of their mean size (0.36 eV without RPBE)", "signs": "agree"}, "entrance": "PET-MAD pressed the molecule through the layer onto the slab and lifted it off in several ways, and DFT relaxed only the highest point of the lowest one or two, with the height of its centre held and springs that keep its bonds from stretching far, which can raise it. A point whose layer then moved by over 0.8 Å is passed over, so the easiest way in may be lower. It lay 3.0 Å from the slab, and at -0.90 eV against the free molecule in rev-vdW-DF2. So no clear barrier over the gas was seen, but the potential may hide one further in.", "in_rev-vdW-DF2": {"bonded": "Ru to 5 Ru; C to 1 Ru (×8); C to 2 Ru", "bonded_on_the_clean_face": "Ru to 5 Ru; C to 1 Ru (×8); C to 2 Ru", "bonds_to_the_slab_Å": {"Ru1–Ru(s)": [2.51, 2.52, 2.58, 2.59, 2.62], "C6–Ru(s)": [2.28], "C7–Ru(s)": [2.25], "C9–Ru(s)": [2.42], "C11–Ru(s)": [2.19], "C22–Ru(s)": [2.31], "C24–Ru(s)": [2.26], "C26–Ru(s)": [2.37], "C28–Ru(s)": [2.29, 2.5], "C30–Ru(s)": [2.19]}, "own_bonds_Å": {"C2–C6": 1.51, "C6–C7": 1.47, "C7–C9": 1.43, "C9–C11": 1.46, "C11–C12": 1.52, "C12–C14": 1.53, "C12–C18": 1.54, "Ru1–C22": 2.54, "C11–C22": 1.44, "C6–C24": 1.43, "C22–C24": 1.46, "C26–C28": 1.47, "C28–C30": 1.43, "C30–C32": 1.51, "C32–C35": 1.53, "Ru1–C38": 2.1, "C26–C38": 1.47, "C35–C38": 1.52}, "bader_charge_e": -0.18, "bader_charges_e": {"Ru1": 0.27, "C2": 0.03, "C6": -0.07, "C7": -0.12, "C9": -0.12, "C11": -0.1, "C12": 0.08, "C14": 0.01, "C18": 0.02, "C22": -0.16, "C24": -0.13, "C26": -0.13, "C28": -0.17, "C30": -0.1, "C32": 0.05, "C35": 0.04, "C38": -0.15}, "work_function_eV": {"the_layer_alone": 5.87, "with_it": 4.44}, "wavenumbers_cm-1": "50 86 87 100 108 119 125 134 161 163 193 198 206 211 215 251 256 262 278 279 295 324 327 331 351 370 412 425 442 501 506 511 540 565 568 643 672 681 738 795 803 813 833 842 847 853 865 874 887 898 905 928 933 941 972 977 993 1001 1015 1035 1047 1078 1091 1097 1102 1120 1139 1151 1165 1189 1234 1238 1265 1278 1294 1308 1308 1326 1327 1341 1345 1359 1364 1365 1369 1393 1393 1397 1421 1422 1429 1434 1440 1445 1451 2642 2757 2879 2881 2909 2929 2937 2955 2957 2979 2984 2988 2999 3010 3012 3025 3026 3027 3028 3033 3034 3043", "to_the_nearest_spectators_Å": ["H8–O(l) 2.23", "H29–O(l) 2.32", "H3–O(l) 2.33"], "structure_Å": "Ru1 0.00 0.00 0.48; C2 4.53 -0.51 2.45; H3 5.51 -0.61 1.95; H4 4.11 -1.52 2.58; H5 4.71 -0.09 3.45; C6 3.59 0.41 1.71; C7 4.14 1.71 1.28; H8 5.22 1.85 1.40; C9 3.31 2.87 1.32; H10 3.82 3.84 1.37; C11 1.93 2.82 1.78; C12 1.42 4.01 2.58; H13 1.73 4.93 2.05; C14 -0.10 4.04 2.75; H15 -0.43 5.02 3.12; H16 -0.45 3.27 3.46; H17 -0.65 3.84 1.80; C18 2.11 4.02 3.96; H19 1.79 4.89 4.54; H20 1.86 3.11 4.53; H21 3.21 4.06 3.85; C22 1.35 1.51 2.00; H23 0.44 1.49 2.61; C24 2.19 0.32 2.00; H25 1.87 -0.54 2.60; C26 -2.30 -0.89 1.63; H27 -2.70 0.11 1.86; C28 -3.28 -1.97 1.84; H29 -4.28 -1.69 2.18; C30 -2.83 -3.29 2.15; H31 -3.59 -3.97 2.56; C32 -1.44 -3.49 2.71; H33 -1.51 -3.31 3.80; H34 -1.11 -4.53 2.58; C35 -0.42 -2.53 2.11; H36 0.55 -2.60 2.63; H37 -0.17 -2.91 1.08; C38 -0.90 -1.09 2.03; H39 -0.63 -0.50 2.93; Ru(s) -0.77 1.19 -1.61; Ru(s) 0.50 -1.26 -1.64; Ru(s) -2.08 -1.05 -0.73; Ru(s) 1.15 2.23 -0.18; Ru(s) 2.48 -0.24 -0.17; Ru(s) 3.73 2.02 -0.91; Ru(s) -4.55 -0.95 -0.06; Ru(s) -3.28 -3.35 0.00; O(l) 7.35 2.50 1.36; O(l) -5.34 0.14 1.22; O(l) 6.66 -0.90 -0.05"}, "doubts": ["Some of these results are doubtful; see the notes after them."], "notes_on_the_results": {"doubts": ["Ru(cymene)(chd)* has a ring that lies on the surface, and holds its Ru by only one carbon, so it's well on the way to splitting.", "In rev-vdW-DF2 1 of 9 starts of Ru(cymene)(chd)* didn't stay as they were. The lowest of those became Ru(chd)* + cymene*, 0.35 eV above the given state, which may be short-lived.", "On PET-MAD 12 of 56 starts of Ru(cymene)(chd)* broke up, so it may split where it reaches the slab, as most of those starts put it in a ready hole in the layer. Its state is only the lowest that stayed whole.", "Ru(cymene)(chd)* on the clean face has a ring that lies on the slab, and holds its Ru by only one carbon, so it's well on the way to splitting."]}, "run_times": ["a search for a fragment's layers with the learned potential PET-MAD (140 atoms): 4,876 s on 16 vCPUs (AMD EPYC).", "anneals by molecular dynamics, and relaxations with a learned potential, and not DFT (110 atoms): 48 s on one shared H100.", "relaxations with a learned potential, and not DFT, 2 runs (110 to 149 atoms): 1 to 3 s each on one shared H100.", "rev-vdW-DF2 relaxation of a slab in our DFT code, 14 runs (110 to 149 atoms): 116 to 5,081 s each on 16 vCPUs (AMD EPYC, Intel Xeon).", "rev-vdW-DF2 single point on a slab in our DFT code, with a search for lower electronic states, 7 runs (110 to 149 atoms): 52 to 2,004 s each on 16 vCPUs (AMD EPYC, Intel Xeon).", "a search for a fragment's poses with the learned potential PET-MAD (139 atoms): 2,611 s on 16 vCPUs (AMD EPYC).", "a search for a fragment's poses among spectators with the learned potential PET-MAD, 2 runs (149 atoms): 2,792 to 3,815 s each on 16 vCPUs (AMD EPYC, Intel Xeon).", "a search for spectators' places around a held fragment with the learned potential PET-MAD (149 atoms): 154 s on 16 vCPUs (AMD EPYC).", "r²SCAN+rVV10 single point on a slab in our DFT code, with a search for lower electronic states, 3 runs (110 to 149 atoms): 303 to 451 s each on 16 vCPUs (AMD EPYC).", "optB88-vdW single point on a slab in our DFT code, with a search for lower electronic states, 4 runs (110 to 149 atoms): 102 to 1,507 s each on 16 vCPUs (AMD EPYC, Intel Xeon).", "RPBE single point on a slab in our DFT code, with a search for lower electronic states, 4 runs (110 to 149 atoms): 84 to 887 s each on 16 vCPUs (AMD EPYC, Intel Xeon).", "rev-vdW-DF2 force constants of an adsorbate by finite differences in our DFT code, 7 runs (149 atoms): 1,979 to 2,669 s each on 16 vCPUs (Intel Xeon).", "rev-vdW-DF2 relaxation with a molecule's height held in our DFT code, with the learned potential PET-MAD choosing the steps (149 atoms): 2,210 s on 16 vCPUs (AMD EPYC).", "a single point in our DFT code, with no result as it passed its time limit: 10,804 s on 16 vCPUs (AMD EPYC).", "r²SCAN+rVV10 single point on a slab in our DFT code, with a search for lower electronic states (149 atoms): 3,263 s on 32 vCPUs (Intel Xeon)."]}